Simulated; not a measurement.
{"formula": "TiPd8Sb2", "space_group": "C2/m", "property": "Mössbauer parameters", "of": {"nucleus": "121Sb"}, "method": {"name": "r²SCAN", "program": "dft", "known_error": "In our tests its isomer shifts missed 16 measured ones by 0.5 mm/s on average, and its quadrupole couplings missed 83 measured ones of various elements, three of them Sb's, by 10% in the median."}, "notes": ["The parameters are for atoms at rest. Velocities are for the γ ray of 37.13 keV. The coupling is eQVzz, for the ground level's tabulated quadrupole moment Q of −543 mb (Stone, IAEA, INDC(NDS)-0833, 2021).", "The isomer shift is against InSb, from the density at the nucleus by a straight line that is fitted to the measured shifts of 16 sites. In our tests that line put InSb itself at +0.47 mm/s, and not at zero. How well it ranks similar crystals hasn't been tested.", "Spin–orbit coupling is left out, which can move the gradients at and beside Sb. In our tests it moved some heavy elements' by next to nothing, and Bi's in Bi₂Se₃ by over half."], "values": {"sites": {"Sb": {"isomer_shift_mm_per_s": 1.0, "quadrupole_coupling_mm_per_s": 3.21, "Vzz_1e21_V_per_m2": -7.32, "asymmetry": 0.48, "Vzz_axis": "towards a neighbouring Pd"}}}, "structure": {"cell": {"a": 14.772, "b": 4.047, "c": 6.431, "beta": 111.11}, "sites": [["Ti", "2a", 0, 0, 0], ["Pd", "4i", 0.088, 0, 0.4466], ["Pd", "4i", 0.1708, 0, 0.9297], ["Pd", "4i", 0.3523, 0, 0.7864], ["Pd", "4i", 0.4657, 0, 0.2439], ["Sb", "4i", 0.3037, 0, 0.3339]], "relaxed_in": "r²SCAN", "starting_structure": "a calculated one from the Alexandria database"}, "ground_state": {"method": "r²SCAN", "program": "dft", "energy_above_hull_meV_per_atom": 43, "magnetic_order": "none"}, "notes_on_the_results": {"notes": ["By Löwdin's projections, Sb's valence shell holds 1.59 s and 3.32 p electrons, of which the p orbital along the axis of Vzz holds 1.15 electrons, and the two across it 1.08 each on average. These counts move charge from anions to cations, so they compare only between sites with like neighbours, and to about 0.03 electron. In our tests an imbalance of under 0.2 electron followed the gradient poorly. In a few test crystals an s electron was worth about −19 mm/s of shift, and a p electron +1."]}, "run_times": {"this_property": ["r²SCAN single point with electric field gradients, 2 runs (11 atoms): 16 s (1,080 k-points) and 16 s (512 k-points) on 16 vCPUs.", "r²SCAN single point (11 atoms, 512 k-points): 31 s on 16 vCPUs (Intel Xeon).", "Together these used 17 vCPU-minutes."]}}